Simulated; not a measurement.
{"formula": "HfFeRuGe", "space_group": "F-43m", "property": "band gap", "method": {"name": "HSE06, without phonons or spin–orbit coupling, but for the values that name the coupling", "program": "dft", "known_error": "In our tests on eight compounds of Cr, Fe, Co or Ni without moments, HSE06's gap was always wider than the measured one, by 0.5 to 2.3 eV, about as much as it lay above plain r²SCAN's."}, "notes": ["In our tests on eight semiconductors of Ru or Ir, HSE06's gaps were 0.3 eV wider than measured on average, and r²SCAN's were the nearer in six.", "The change that spin–orbit coupling makes to the gap is from HSE06 made self-consistent with it.", "The remaining notes are on the crystal's structure and ground state.", "r²SCAN puts the magnetic metals Cr, Fe and Co too low in energy beside many of their compounds, so one that has been made can seem unstable, most of all where that element is among its competing phases."], "values": {"band_gap_eV": 1.27, "gap_type": "indirect", "valence_top_at": "Γ", "conduction_bottom_at": "X", "least_direct_gap_eV": 1.3, "least_direct_gap_at": "Γ", "band_gap_with_spin_orbit_eV": 1.24, "least_direct_gap_with_spin_orbit_eV": 1.28}, "structure": {"cell": {"a": 6.094}, "sites": [["Hf", "4a", 0, 0, 0], ["Fe", "4c", 0.25, 0.25, 0.25], ["Ru", "4d", 0.75, 0.75, 0.75], ["Ge", "4b", 0.5, 0.5, 0.5]], "relaxed_in": "r²SCAN", "starting_structure": "a calculated one from the Open Quantum Materials Database"}, "ground_state": {"method": "r²SCAN", "program": "dft", "energy_above_hull_meV_per_atom": 227, "band_gap_eV": 0.3, "band_gap_with_spin_orbit_eV": 0.29, "magnetic_order": "none"}, "run_times": {"this_property": ["HSE06 single point with band energies (4 atoms, 7×7×7 k-mesh, bands at 2 k-points): 13 s on 16 vCPUs (AMD EPYC).", "HSE06 single point (4 atoms, 4×4×4 k-mesh): 6 s on 16 vCPUs (AMD EPYC).", "HSE06+SOC single point (4 atoms, 4×4×4 k-mesh): 17 s on 16 vCPUs (AMD EPYC).", "Together these used 9.6 vCPU-minutes."]}}